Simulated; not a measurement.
{"formula": "C14H17N5O", "space_group": "P-1", "property": "spin–orbit splittings at the band edges", "method": {"name": "r²SCAN with spin–orbit coupling", "program": "dft", "known_error": "In our tests on 11 semiconductors with no atom heavier than tellurium, r²SCAN's split-off energies were typically 5% under the measured ones (in Carrier and Wei, arXiv:cond-mat/0403409), while its gaps are usually too narrow, and its spin splittings have had only one test against measurement (Sakano et al., arXiv:1205.3005)."}, "notes": ["The bands, and so the gap, were made self-consistent with spin–orbit coupling, with no atom moved.", "The crystal has an inversion, which with time reversal keeps every level twofold, so no band's spins are split.", "Coordinates of k are in the reciprocal axes of the conventional cell.", "The remaining notes are on the crystal's structure and ground state.", "In a crystal of molecules, the gap in r²SCAN+rVV10 was typically 35 to 45% narrower than by G₀W₀ in our tests."], "structure": {"cell": {"a": 5.201, "b": 7.623, "c": 16.221, "alpha": 89.79, "beta": 88.16, "gamma": 87.8}, "sites": [["C", "2i", 0.0191, 0.2471, 0.3522], ["C", "2i", 0.02, 0.7361, 0.4936], ["C", "2i", 0.1015, 0.213, 0.6694], ["C", "2i", 0.116, 0.6772, 0.3477], ["C", "2i", 0.1272, 0.7, 0.7982], ["C", "2i", 0.1433, 0.2656, 0.1652], ["C", "2i", 0.1408, 0.2619, 0.0713], ["C", "2i", 0.1462, 0.6925, 0.7068], ["C", "2i", 0.1728, 0.6536, 0.4284], ["C", "2i", 0.1946, 0.1594, 0.5202], ["C", "2i", 0.2549, 0.1338, 0.6037], ["C", "2i", 0.3356, 0.7572, 0.106], ["C", "2i", 0.3982, 0.2471, 0.9358], ["C", "2i", 0.4069, 0.2496, 0.0295], ["H", "2i", 0.0274, 0.1519, 0.0515], ["H", "2i", 0.0377, 0.3807, 0.0493], ["H", "2i", 0.2072, 0.1829, 0.3483], ["H", "2i", 0.2337, 0.6138, 0.2994], ["H", "2i", 0.2076, 0.5752, 0.8217], ["H", "2i", 0.2243, 0.1405, 0.1882], ["H", "2i", 0.2539, 0.8011, 0.8195], ["H", "2i", 0.2698, 0.3676, 0.1856], ["H", "2i", 0.2216, 0.8737, 0.0878], ["H", "2i", 0.2283, 0.6428, 0.089], ["H", "2i", 0.309, 0.0978, 0.4707], ["H", "2i", 0.2861, 0.3628, 0.915], ["H", "2i", 0.2912, 0.1344, 0.916], ["H", "2i", 0.3372, 0.5708, 0.4447], ["H", "2i", 0.3466, 0.7592, 0.173], ["H", "2i", 0.5121, 0.1313, 0.0509], ["H", "2i", 0.5181, 0.3611, 0.0488], ["O", "2i", 0.4088, 0.059, 0.7193], ["N", "2i", 0.1008, 0.7078, 0.5747], ["N", "2i", 0.1997, 0.1652, 0.7403], ["N", "2i", 0.33, 0.6233, 0.5881], ["N", "2i", 0.3564, 0.6144, 0.6672], ["N", "2i", 0.4439, 0.0386, 0.6358]], "relaxed_in": "r²SCAN+rVV10", "starting_structure": "a measured one from the Crystallography Open Database"}, "values": {"r²SCAN_gap_without_the_coupling_eV": 2.43, "r²SCAN_gap_with_the_coupling_eV": 2.43, "valence_top_at": "near k = (0.13, −0.29, 0.35)", "conduction_bottom_at": "near k = (0.1, 0.25, −0.48)", "valence_spin_splitting_meV": 0, "valence_spin_splitting_coefficient_α_eV_Å": 0, "conduction_spin_splitting_meV": 0, "conduction_spin_splitting_coefficient_α_eV_Å": 0}, "ground_state": {"method": "r²SCAN+rVV10", "program": "dft", "energy_above_hull_meV_per_atom": 278, "magnetic_order": "none"}, "notes_on_the_results": {"notes": ["Without the coupling, neither edge is a threefold level that lies clear of the other bands, so no split-off energy is given.", "The remaining notes are on the crystal's structure and ground state.", "Its volume ends 6% smaller than in the measured structure from which it began. The calculation leaves out thermal and zero-point expansion."]}, "run_times": {"this_property": ["r²SCAN single point, 2 runs (74 atoms): 13 s (18 k-points) and 47 s (70 k-points) on 16 vCPUs (Intel Xeon).", "r²SCAN single point with band energies, 2 runs (74 atoms, 18 k-points): 32 s (bands at 68 k-points) and 43 s (bands at 52 k-points) on 16 vCPUs (Intel Xeon).", "r²SCAN+SOC single point with band energies (74 atoms, 18 k-points, with a search for the band edges over many further k-points): 55 s on 16 vCPUs (Intel Xeon).", "Together these used 51 vCPU-minutes."]}}